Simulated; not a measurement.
{"capacitor": "A film of tetragonal (P4mm) KNbO₃ (001), 17 cation planes thick, ending in NbO₂, at the polar bulk's lattice, between SrO-ended SrNbO₃(001) electrodes", "model": "It's a periodic stack at 0 K, which starts as one domain with abrupt, coherent interfaces, though the search may move their outermost anions. One slab of the electrode joins the film's top to the next image's bottom, which shorts the capacitor. The cell's area is 15.8 Å², each plane has 1 of the film's cations, and the electrodes are strained onto it. All but three planes at each face of the film move sideways as one, so in its middle the octahedra can't tilt, nor the film polarise in its plane. Each electrode is centred on the fourfold axis of a simple perovskite's cell, and the stack is held to whatever symmetry it has.", "method": "Plane-wave PAW DFT in VASP 6.6.1 at 520 eV, with 6 irreducible k-points, Gaussian smearing of 0.15 eV and no spin. For each face the learned potential PET-MAD proposed structures, from the registries that keep a simple perovskite's fourfold axis, at one orientation of the electrode. The whole stack's atoms and its third cell vector were then relaxed in r²SCAN+rVV10, with PET-MAD proposing the steps. Every other method is a single point on that structure. A barrier is the distance from the Fermi level to the film's band edge, extrapolated to its outermost cations along the straight line of the electrostatic potential at its middle's atoms, whose slope is the field. In a polar (001) fluorite that line is fitted with a tail from each face, which falls to 31% a plane, so its field is the one that the middle would have without the faces' distortions. r²SCAN+rVV10's edges are those of a crystal that repeats the film's middle, on a Γ-centred mesh and without spin–orbit coupling. Each other method's edges are those, moved by its difference from r²SCAN+rVV10 in the bulk. r²SCAN+rVV10, PBEsol, LDA and RPBE, whose gaps are too small, are each self-consistent in the whole stack, as is TASK, whose gap is wider. The values with HSE06's edges keep r²SCAN+rVV10's potential and Fermi level in the stack. The polarisation is the Berry phase of the crystal that repeats the middle, and the displacement field adds the electrons' response to the film's field, by PBEsol's optical permittivity. A layer's offset is null where it lacks a fifth or more of the bulk's anions. A contact is a pair within 1.2 times the sum of its covalent radii, and isn't a bond where anions lie between two metals.", "known_errors": "These ideal interfaces miss our marks against measured ones, which are rough, oxidised and full of defects. Our 52 barriers with HSE06's edges are a mean of 0.6 eV (28%) off, counting three that we couldn't calculate as wholly wrong, and their changes between electrodes 0.47 eV (94%), with 71% of signs right. In GaN the Fermi level always came out too near the valence band, by up to 1.2 eV. In our own tests, HSE06 in the whole stack differed from its edges alone by a mean of 0.15 eV, and by up to 0.7 (25%). An electrode twice as thick moved two stacks' barriers by up to 0.07 eV (3%), and Quantum ESPRESSO matched VASP's PBEsol barriers to a mean of 0.01 eV (under 1%). The barriers' changes on switching also miss our mark. Eight are a mean of 0.7 eV (130%) from measured ones, which is worse than guessing no change. SrRuO₃'s screening length on BaTiO₃ is 2.1 and 3.4 times two measured ones. An electrode twice as thick moved two stacks' changes by 0.05 eV (14 and 10%). Faces of nearly the same energy can have very different barriers, and the search can miss a lower one. Between HfO₂, Hf₀.₅Zr₀.₅O₂ and ZrO₂ on one electrode, beyond the usual shift between those films, 30% of the barriers differed by over 0.25 eV (14% of their mean), and the worst by 2.5 eV, which can reverse the change on switching. So such a difference may come from the face that was found, and not from the film or electrode.", "numerical_checks": "The relaxation took 38 DFT points, and left a largest force of 0.004 eV/Å. A single point with spin ended with moments of up to 0.07 µB, on Nb, and an energy 0.006 eV a cell lower. A finer k-mesh moves PBEsol's barriers by up to 0.060 eV (3.9% of its gap), and the voltage across the film from -0.047 to -0.037 V (by 21%). Spin moves r²SCAN+rVV10's barriers by up to 0.002 eV (0.1% of its gap), and the voltage across the film from -0.047 to -0.051 V (by 8%).", "doubts": ["Some of these results are doubtful; see the notes after them."], "the_film's_bulk": {"lattice": "stress-free", "atoms_in_its_cell": 5, "that_cell's_r²SCAN+rVV10_edges_A": [3.97, 3.97, 4.063], "angles_deg": [90.0, 90.0, 90.0], "gaps_eV": {"r²SCAN+rVV10": 1.98, "PBEsol": 1.55, "LDA": 1.53, "RPBE": 1.64, "TASK": 2.44, "HSE06": 2.91}, "the_polar_phase's_r²SCAN+rVV10_polarisation_across_the_film_uC_per_cm2": 37.8, "its_PBEsol_optical_permittivity": 5.02}, "the_electrodes": {"crystal": "cubic perovskite SrNbO₃", "face": "SrO-ended SrNbO₃(001)", "r²SCAN+rVV10_bulk_a_b_c_A": [4.026, 4.026, 4.026], "principal_strains_to_fit_the_film_percent": [-1.4, -1.4], "atomic_planes": 7, "atoms_in_its_first_plane": {"Sr": 1, "O": 1}}, "polarised_upwards": {"outcome": "Its polar displacements reverse part of the way across, and point inwards on both sides, so its polarisation and field are only means over two opposed domains.", "between_the_outermost_cation_planes_A": 32.25, "barriers_at_the_bottom_and_top_eV": {"HSE06's edges on r²SCAN+rVV10's line-up": {"for_electrons": [-0.22, -0.27], "for_holes": [3.07, 3.12]}, "r²SCAN+rVV10": {"for_electrons": [-0.44, -0.49], "for_holes": [2.37, 2.42]}, "PBEsol": {"for_electrons": [-0.47, -0.52], "for_holes": [1.97, 2.02]}, "LDA": {"for_electrons": [-0.48, -0.53], "for_holes": [1.95, 2.0]}, "RPBE": {"for_electrons": [-0.46, -0.51], "for_holes": [2.05, 2.09]}, "TASK": {"for_electrons": [-0.42, -0.46], "for_holes": [2.8, 2.85]}, "PBEsol_on_a_finer_k-mesh": {"for_electrons": [-0.42, -0.46], "for_holes": [1.92, 1.96]}, "r²SCAN+rVV10_with_spin": {"for_electrons": [-0.44, -0.49], "for_holes": [2.37, 2.42]}}, "r²SCAN+rVV10_in_the_middle": {"upward_polarisation_of_its_structure_at_no_field_uC_per_cm2": -2.8, "upward_displacement_field_uC_per_cm2": -2.8, "strain_across_the_film_percent": -0.9}, "r²SCAN+rVV10_cation_planes_from_the_bottom": {"height_A": [0.0, 2.06, 4.11, 6.07, 8.15, 10.11, 12.14, 14.11, 16.09, 18.09, 20.06, 22.11, 24.07, 26.16, 28.12, 30.19, 32.25], "cations'_offset_above_their_layer's_anions_A": [0.26, 0.22, 0.19, 0.11, 0.14, 0.07, 0.07, 0.02, -0.01, -0.04, -0.1, -0.08, -0.15, -0.12, -0.2, -0.23, -0.27], "that_offset_in_the_bulk_A": [0.16, 0.11, 0.16, 0.11, 0.16, 0.11, 0.16, 0.11, 0.16, 0.11, 0.16, 0.11, 0.16, 0.11, 0.16, 0.11, 0.16], "states_at_the_Fermi_level_per_eV_and_cation": [0.27, 0.0066, 0.6, 0.0076, 0.59, 0.0093, 0.83, 0.012, 0.99, 0.011, 0.73, 0.0081, 0.53, 0.0068, 0.56, 0.0062, 0.24], "cations'_mean_Bader_charge_e": [2.72, 0.83, 2.78, 0.83, 2.81, 0.83, 2.81, 0.83, 2.8, 0.83, 2.81, 0.83, 2.81, 0.83, 2.78, 0.83, 2.72]}, "r²SCAN+rVV10_interfaces": {"bottom": {"outermost_cations_to_the_electrode's_first_plane_A": 2.09, "that_plane's_buckling_A": 0.16, "outermost_non-metals'_heights_beyond_those_cations_A": {"O": [0.26, 0.26]}, "contacts_from_the_film_to_the_electrode": [{"pair": "Nb–O", "per_nm2": 6.3, "shortest_and_mean_A": [2.17, 2.17]}, {"pair": "O–Sr", "per_nm2": 25.4, "shortest_and_mean_A": [2.64, 2.64]}, {"pair": "Nb–Sr", "per_nm2": 25.4, "shortest_and_mean_A": [3.45, 3.45]}, {"pair": "K–Sr", "per_nm2": 6.3, "shortest_and_mean_A": [4.06, 4.06]}], "Bader_charge_of_the_electrode's_nearer_half_e_per_nm2": 2.0, "outermost_non-metals'_mean_Bader_charges_e": {"O": -1.31}, "search": "Of 2 structures relaxed on PET-MAD, no other was distinct and low enough to try in DFT."}, "top": {"outermost_cations_to_the_electrode's_first_plane_A": 2.1, "that_plane's_buckling_A": 0.17, "outermost_non-metals'_heights_beyond_those_cations_A": {"O": [0.27, 0.27]}, "contacts_from_the_film_to_the_electrode": [{"pair": "Nb–O", "per_nm2": 6.3, "shortest_and_mean_A": [2.18, 2.18]}, {"pair": "O–Sr", "per_nm2": 25.4, "shortest_and_mean_A": [2.64, 2.64]}, {"pair": "Nb–Sr", "per_nm2": 25.4, "shortest_and_mean_A": [3.45, 3.45]}, {"pair": "K–Sr", "per_nm2": 6.3, "shortest_and_mean_A": [4.08, 4.08]}], "Bader_charge_of_the_electrode's_nearer_half_e_per_nm2": 2.02, "outermost_non-metals'_mean_Bader_charges_e": {"O": -1.31}, "search": "Of 2 structures relaxed on PET-MAD, no other was distinct and low enough to try in DFT."}}, "r²SCAN+rVV10_structure": {"formula": "Nb12O36K8Sr4", "cell_A": [[3.97, 0.0, 0.0], [0.0, 3.97, 0.0], [0.0, 0.0, 48.702]], "atoms_x_y_z_A": "O 1.98 1.98 -6.19; Sr 0.00 0.00 -6.16; O 0.00 1.98 -4.20; O 1.98 0.00 -4.20; Nb 1.98 1.98 -4.15; O 1.98 1.98 -2.17; Sr 0.00 0.00 -2.01; O 1.98 0.00 -0.26; O 0.00 1.98 -0.26; Nb 1.98 1.98 0.00; O 1.98 1.98 1.84; K 0.00 0.00 2.06; O 1.98 0.00 3.92; O 0.00 1.98 3.92; Nb 1.98 1.98 4.11; O 1.98 1.98 5.96; K 0.00 0.00 6.07; O 1.98 0.00 8.01; O 0.00 1.98 8.01; Nb 1.98 1.98 8.15; O 1.98 1.98 10.03; K 0.00 0.00 10.11; O 1.98 0.00 12.07; O 0.00 1.98 12.07; Nb 1.98 1.98 12.14; O 1.98 1.98 14.08; K 0.00 0.00 14.11; Nb 1.98 1.98 16.09; O 1.98 0.00 16.11; O 0.00 1.98 16.11; K 0.00 0.00 18.09; O 1.98 1.98 18.13; Nb 1.98 1.98 20.06; O 1.98 0.00 20.15; O 0.00 1.98 20.15; K 0.00 0.00 22.11; O 1.98 1.98 22.20; Nb 1.98 1.98 24.07; O 1.98 0.00 24.22; O 0.00 1.98 24.22; K 0.00 0.00 26.16; O 1.98 1.98 26.28; Nb 1.98 1.98 28.12; O 1.98 0.00 28.33; O 0.00 1.98 28.33; K 0.00 0.00 30.19; O 1.98 1.98 30.42; Nb 1.98 1.98 32.25; O 1.98 0.00 32.52; O 0.00 1.98 32.52; Sr 0.00 0.00 34.27; O 1.98 1.98 34.44; Nb 1.98 1.98 36.41; O 0.00 1.98 36.47; O 1.98 0.00 36.47; Sr 0.00 0.00 38.42; O 1.98 1.98 38.45; Nb 1.98 1.98 40.48; O 0.00 1.98 40.48; O 1.98 0.00 40.48"}}, "notes_on_the_results": {"doubts": ["In this stack, the film didn't keep its starting state throughout. Its polar displacements reverse part of the way across, and point inwards on both sides, so its polarisation and field are only means over two opposed domains.", "In this stack, in r²SCAN+rVV10 a band edge at a face is past the Fermi level, so carriers have spilled into the film and fill its middle. ", "In this stack, the potential in the film's middle strays 0.13 eV (rms) from a straight line, so its field and barriers are rough."]}, "run_times": ["r²SCAN+rVV10 relaxation of the film's bulk crystal in VASP (5 atoms): 540 s on 32 vCPUs (AMD EPYC).", "r²SCAN+rVV10, PBEsol, LDA, RPBE, TASK band edges of the film's bulk crystal in VASP (5 atoms): 44 s on 32 vCPUs (AMD EPYC).", "HSE06 band edges of the film's bulk crystal in VASP (5 atoms): 736 s on 32 vCPUs (AMD EPYC).", "r²SCAN+rVV10 Berry phases and PBEsol optical permittivity of the film's bulk crystal in VASP (5 atoms): 486 s on 32 vCPUs (AMD EPYC).", "r²SCAN+rVV10 relaxation of an electrode's bulk crystal in VASP (5 atoms): 493 s on 16 vCPUs (AMD EPYC).", "search for an interface's structure with the learned potential PET-MAD, 2 runs (35 atoms): 40 to 42 s each on 8 vCPUs (AMD EPYC).", "first relaxation of a capacitor with the learned potential PET-MAD (60 atoms): 12 s on 8 vCPUs (AMD EPYC).", "r²SCAN+rVV10 relaxation of a capacitor in VASP, with steps from PET-MAD, 4 runs (60 atoms): 1,135 to 3,095 s each on 32 vCPUs (AMD EPYC, Intel Xeon).", "r²SCAN+rVV10 single point of a capacitor in VASP, with Bader charges by critic2, 3 runs (60 atoms): 375 to 632 s each on 32 vCPUs (AMD EPYC, Intel Xeon).", "PBEsol, LDA, RPBE single points of a capacitor in VASP (60 atoms): 346 s on 32 vCPUs (AMD EPYC).", "PBEsol single point of a capacitor in VASP (60 atoms): 440 s on 32 vCPUs (AMD EPYC).", "r²SCAN+rVV10 single point of a capacitor with spin in VASP (60 atoms): 1,083 s on 32 vCPUs (AMD EPYC).", "TASK single point of a capacitor in VASP (60 atoms): 438 s on 32 vCPUs (AMD EPYC).", "r²SCAN+rVV10 band edges and Berry phase of a crystal that repeats the film's middle in VASP (5 atoms): 825 s on 32 vCPUs (AMD EPYC)."]}